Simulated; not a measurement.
{"formula": "In(SeO4)F", "space_group": "C2/m", "property": "band gap under pressure", "method": {"name": "r²SCAN, from cells of slightly less and more volume with the shape and atoms relaxed, at 0 K", "program": "dft", "known_error": "In our tests of r²SCAN on nine mostly stiff crystals without moments, the gap's dE/d ln V was on average 1.0 eV from the measured one and its dE/dP 7 meV per GPa, though a soft crystal's error per GPa can be many times that."}, "notes": ["The remaining notes are on the crystal's structure and ground state.", "The gap in r²SCAN is typically 20 to 30% too narrow, by our tests."], "caution": "Some of these results are doubtful; see the notes after them.", "structure": {"cell": {"a": 8.414, "b": 6.833, "c": 8.265, "beta": 117.86}, "sites": [["In", "4i", 0.0435, 0, 0.2182], ["Se", "4i", 0.3393, 0, 0.6801], ["O", "4i", 0.1443, 0, 0.6779], ["O", "4i", 0.2962, 0, 0.463], ["O", "8j", 0.0366, 0.3115, 0.2135], ["F", "4i", 0.169, 0, 0.0505]], "relaxed_in": "r²SCAN", "starting_structure": "a calculated one from the Alexandria database"}, "values": {"gap_slope_with_pressure_meV_per_GPa": null, "gap_slope_with_log_volume_eV": null, "least_direct_gap_slope_with_log_volume_eV": -2.79, "hydrostatic_bulk_modulus_GPa": 35.9}, "ground_state": {"method": "r²SCAN", "program": "dft", "energy_above_hull_meV_per_atom": 32, "band_gap_eV": 3.35, "magnetic_order": "none"}, "notes_on_the_results": {"notes": ["With 2% less and more volume (steps of 0.02 in ln V), and the shape and atoms relaxed, the pressure changes by +0.75 and −0.69 GPa, which is a bulk modulus of 35.9 GPa. Each 1% of volume changes a by 0.58%, b by 0.08% and c by 0.62%, and the angles too.", "The r²SCAN gap changes by +43 meV when squeezed and by −58 meV when stretched. Those make no single slope, as the top of the valence bands moves to another k-point when squeezed. The squeezed side alone gives a dE/d ln V of −2.15 eV and the stretched side −2.92, and neither counts as a result.", "The least direct gap changes by +53 meV when squeezed and by −58 meV when stretched, so its dE/d ln V is −2.79 eV and its dE/dP is 77.9 meV per GPa.", "A small strain leads to a lower energy, so the structure may be unstable, and these results are for it with its symmetry kept."]}, "run_times": {"this_property": ["r²SCAN relaxation in a fixed cell, 9 runs (14 atoms, 180 k-points): from 9 s (1 step) to 31 s (6 steps) on 16 vCPUs (AMD EPYC), summing to 2.8 min.", "r²SCAN single point with band energies, 3 runs (14 atoms): from 14 s (50 k-points, bands at 57 k-points) to 18 s (48 k-points, bands at 56 k-points) on 4 vCPUs (AMD EPYC), summing to 47 s.", "Together these used 47 vCPU-minutes."]}}